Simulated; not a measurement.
{"formula": "Cs2FeTiS4", "space_group": "Fddd", "property": "band gap", "method": {"name": "HSE06, without phonons or spin–orbit coupling", "program": "dft", "known_error": "In our tests on 44 magnetic insulators of 3d metals, HSE06 missed the measured gap, mostly an edge of absorption, by 0.7 eV on average, and was usually too wide."}, "notes": ["HSE06's band edges were sought on its k-mesh, at points where the ground state's bands lie at or near their edges, and where its own levels pointed to a narrower gap. So a place that symmetry doesn't fix is usually taken from those bands, and is only rough.", "HSE06 can open a false gap in a magnetic chalcogenide, pnictide or intermetallic compound of V, Cr, Fe, Co or Ni that is really a metal, or make a real gap far too wide: in one of our tests three times the measured one.", "Coordinates of k are in the reciprocal axes of the conventional cell.", "The remaining notes are on the crystal's structure and ground state.", "r²SCAN's large moments can open a gap in a chalcogenide or pnictide of Fe, Co or Ni that is really a metal, as FeSe is, though a real gap may also be over twice as wide.", "r²SCAN+rVV10 can choose the wrong magnetic order, or give one to a crystal that really has none.", "r²SCAN puts the magnetic metals Cr, Fe and Co too low in energy beside many of their compounds, so this crystal's energy above the hull may be too high."], "structure": {"origin_choice": 2, "cell": {"a": 5.586, "b": 14.033, "c": 24.469}, "sites": [["Cs", "16g", 0.125, 0.125, 0.3005], ["Fe", "8a", 0.125, 0.125, 0.125], ["Ti", "8b", 0.125, 0.125, 0.625], ["S", "32h", 0.1226, 0.2815, 0.8239]], "relaxed_in": "r²SCAN+rVV10", "starting_structure": "a guess, made by putting other elements into another crystal's structure, and relaxing or resizing it with learned potentials"}, "values": {"band_gap_eV": 2.1, "gap_type": "indirect", "valence_top_at": "near k = (0.45, 0.94, 0.05)", "conduction_bottom_at": "zone-boundary point k = (0, 1, 1)", "least_direct_gap_eV": 2.28, "least_direct_gap_at": "near k = (0.45, 0.94, 0.05)"}, "ground_state": {"method": "r²SCAN+rVV10", "program": "dft", "energy_above_hull_meV_per_atom": 2, "band_gap_eV": 0.46, "magnetic_order": "antiferromagnetic"}, "run_times": {"this_property": ["HSE06 single point with band energies (16 atoms, 24 k-points, bands at 2 k-points, spin-polarised): 46 s on 16 vCPUs (AMD EPYC)."]}}